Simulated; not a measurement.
{"formula": "Cs2PbF8", "space_group": "C2/m", "property": "relaxed structure and formation energy", "method": {"name": "r²SCAN", "program": "dft", "known_error": "On oxides and halides in our tests, it missed measured formation enthalpies by 0.07 eV per atom and volumes by 1% on average. Its competing phases and elements may have used any of our builds. Put on one zero, their energies agreed within 0.13 meV per atom in nine of ten, but about one magnetic run in fifty ended in another state."}, "notes": ["A learned potential took the relaxation's first steps, and DFT finished it. No distortion of lower symmetry was looked for, except any that an order of spins or orbitals brings, so the crystal may be unstable against one.", "The values with spin–orbit coupling rest on a further run, with no atom moved. All the others leave it out. In our tests on four compounds of Pb, formation energies lay 0.12 eV per atom below measured enthalpies on average without the coupling, and 0.03 below with it.", "The hull is built from a list of measured and predicted phases of these elements, in the same method. Most of those were relaxed by a learned potential and then loosely by DFT, which in a few left the potential's cell as it was.", "Without spin–orbit coupling, which lowers free atoms of Tl, Pb, Bi and Po, the cohesive energy is too high.", "A label such as F1 counts that element's sites, in the structure's order.", "The formation energy is relative to bcc Cs, fcc Pb and F₂ molecules.", "Our list of phases has no other structure of this formula, so none was compared.", "The gap of a halide in r²SCAN is typically 25 to 35% too narrow, by our tests."], "structure": {"cell": {"a": 13.089, "b": 7.685, "c": 7.344, "beta": 122}, "sites": [["Cs", "4i", 0.2132, 0, 0.7803], ["Pb", "2a", 0, 0, 0], ["F", "4i", 0.0472, 0, 0.3185], ["F", "4i", 0.4889, 0, 0.896], ["F", "8j", 0.1309, 0.1848, 0.0608]], "relaxed_in": "r²SCAN", "before_relaxation": {"source": "a calculated one from the Alexandria database", "space_group": "C2/m", "cell": {"a": 13.274, "b": 7.789, "c": 7.373, "beta": 122.18}, "sites": [["Cs", "4i", 0.2132, 0, 0.7796], ["Pb", "2a", 0, 0, 0], ["F", "4i", 0.0475, 0, 0.3221], ["F", "4i", 0.4884, 0, 0.8939], ["F", "8j", 0.1326, 0.1839, 0.0631]]}}, "values": {"formation_energy_eV_per_atom": -2.121, "energy_above_hull_meV_per_atom": 60, "cohesive_energy_eV_per_atom": 3.14, "band_gap_eV": 3.13, "gap_is_direct": true, "least_direct_gap_eV": 3.13, "density_g_per_cm3": 3.31, "volume_Å3_per_atom": 28.48, "magnetic_order": "none", "formation_energy_with_spin_orbit_eV_per_atom": -2.095, "band_gap_with_spin_orbit_eV": 3.12, "least_direct_gap_with_spin_orbit_eV": 3.12, "dimensions_of_bonding": 3, "is_polar": false, "nearest_neighbours_Å": {"F–F": 1.4, "Pb–F": 2.08, "Cs–F": 2.9}, "neighbours": {"Cs": "8 F at 2.90 to 3.32 Å", "Pb": "6 F at 2.08 Å [PbF₆ octahedron, angles 86 to 94°]", "F1": "1 Pb at 2.08 Å and 2 Cs at 2.90 and 3.09 Å", "F2": "1 F at 1.40 Å and 2 Cs at 3.24 and 3.32 Å", "F3": "1 Pb at 2.08 Å and 2 Cs at 2.98 and 3.13 Å"}, "shortest_distances_of_other_pairs_Å": {"Cs–Pb": 3.89}, "lowest_mixture_of_other_formulas": [{"formula": "Cs2PbF6", "space_group": "P-3m1", "share_of_atoms": 0.818, "formation_energy_eV_per_atom": -2.656, "structure_is_by_analogy": true}, {"formula": "F2", "space_group": "C2/c", "share_of_atoms": 0.182, "formation_energy_eV_per_atom": -0.048, "structure_is_from": "the Materials Project"}], "energy_above_that_mixture_meV_per_atom": 60}, "notes_on_the_results": {"notes": ["The relaxed crystal is itself among the listed phases, one from Alexandria.", "No moments survive from a start with parallel spins.", "The band gap is direct, at the zone-boundary point k = (0.5, 0.5, −0.5). The conduction bands are as low at the zone-boundary point k = (1, 0, −0.5), to within 0.01 eV. Here k is in the reciprocal axes of the conventional cell."]}, "run_times": {"relaxation_and_ground_state": ["The learned potential PET-MAD, first guess at the structure, which DFT may not use (11 atoms): 9 s on 4 vCPUs (AMD EPYC).", "r²SCAN single point, 3 runs (11 atoms): from 13 s (24 k-points) to 22 s (5×5×5 k-mesh) on 4 vCPUs (Intel Xeon), summing to 49 s.", "r²SCAN relaxation (11 atoms, 3×3×3 k-mesh, 6 steps): 18 s on 4 vCPUs (Intel Xeon).", "r²SCAN single point with band energies (11 atoms, 3×3×3 k-mesh, bands at 93 k-points): 6 s on 16 vCPUs (AMD EPYC).", "r²SCAN single point with band energies, 2 runs (11 atoms, 3×3×3 k-mesh): 18 s (bands at 41 k-points) and 19 s (bands at 34 k-points) on 4 vCPUs (Intel Xeon).", "r²SCAN+SOC single point with band energies (11 atoms, 24 k-points, bands at 11 k-points): 11 s on 16 vCPUs (Intel Xeon).", "Together these used 12 vCPU-minutes."]}}